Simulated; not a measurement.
{"formula": "Y6O5F8", "space_group": "P1", "property": "Bader charges", "method": {"name": "r²SCAN, with Bader's analysis of the density", "program": "our DFT code", "known_error": "In our tests on over 100 crystals, our DFT code's and VASP's mean charges of an element differed by 0.01 e in the median, and by about 0.3 e at most, in perchlorates, where our DFT code's match a calculation with all the electrons."}, "notes": ["A Bader charge is not an oxidation state: in a salt it's usually smaller, and in an alloy it also counts how the atoms share the space.", "Our own script averages the atoms' charges, and gives any maximum of the density on a bond between two like atoms of a non-metal or metalloid to those atoms.", "The remaining notes are on the crystal's structure and ground state.", "The gap in r²SCAN is typically 20 to 30% too narrow, by our tests."], "caution": "The crystal's structure or ground state is in some doubt; see the notes after the results.", "values": {"mean_charges_e": {"Y": 2.31, "O": -1.43, "F": -0.84}, "mean_basin_volumes_Å3": {"Y": 12.2, "O": 14.1, "F": 13.1}}, "structure": {"cell": {"a": 5.436, "b": 5.49, "c": 8.679, "alpha": 73.81, "beta": 88.69, "gamma": 89.22}, "sites": [["Y", "1a", 0, 0, 0], ["Y", "1a", -0.0002, 0.6811, 0.6643], ["Y", "1a", 0.0029, 0.3472, 0.3122], ["Y", "1a", 0.4057, 0.1777, 0.6523], ["Y", "1a", 0.4355, 0.8048, 0.3423], ["Y", "1a", 0.4458, 0.5433, 0.9667], ["O", "1a", 0.1891, 0.5083, 0.4943], ["O", "1a", 0.192, 0.0202, 0.4802], ["O", "1a", 0.2031, 0.3379, 0.8342], ["O", "1a", 0.2111, 0.6721, 0.1548], ["O", "1a", 0.2163, 0.8484, 0.8204], ["F", "1a", 0.2992, 0.172, 0.1549], ["F", "1a", 0.6437, 0.8746, 0.5583], ["F", "1a", 0.6667, 0.4234, 0.4431], ["F", "1a", 0.6872, 0.7074, 0.1407], ["F", "1a", 0.6803, 0.4104, 0.758], ["F", "1a", 0.7177, 0.8881, 0.839], ["F", "1a", 0.82, 0.3509, 0.0439], ["F", "1a", 0.8226, 0.9971, 0.2797]], "relaxed_in": "r²SCAN", "starting_structure": "a calculated one from the Alexandria database"}, "ground_state": {"method": "r²SCAN", "program": "our DFT code", "energy_above_hull_meV_per_atom": 52, "magnetic_order": "none"}, "notes_on_the_results": {"notes": ["The remaining notes are on the crystal's structure and ground state.", "Another structure of this formula, one from the Materials Project in space group P2_1/c, lies 38 meV per atom below the crystal."]}, "run_times": {"this_property": ["Our DFT code, r²SCAN single point with Bader charges (19 atoms, 168 k-points): 17 s on 16 vCPUs (AMD EPYC)."]}}